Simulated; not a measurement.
{"formula": "GdPuO4", "space_group": "I4_1/amd", "property": "magnetic ordering temperature, exchange couplings and magnons", "method": {"name": "r²SCAN+U (U = 1 eV on Pu) fit to collinear orders' energies, with a classical Monte Carlo", "program": "The DFT code and UppASD 6.0.2", "known_error": "Our tests had too few crystals with such spins to give its error."}, "notes": ["The couplings are from the energies of collinear orders, with the relaxed crystal held. 24 runs were made, in cells of up to 24 atoms. The k-meshes have 60 to 147 points.", "The Curie–Weiss temperature is much rougher than an ordering temperature, and can have the wrong sign where couplings compete.", "The model leaves out the spins' dipolar energy, which matters where they order at a few kelvin.", "With a U the couplings and magnons may still be too strong. Classical spins order too low, which can hide that in the temperature.", "The remaining notes are on the crystal's structure and ground state.", "r²SCAN+U can choose the wrong magnetic order, or give one to a crystal that really has none."], "caution": "Some of these results are doubtful; see the notes after them.", "values": {"curie_temperature_K": null}, "structure": {"origin_choice": 2, "cell": {"a": 5.376, "c": 10.642}, "sites": [["Gd", "4a", 0, 0.75, 0.125], ["Pu", "4b", 0, 0.25, 0.375], ["O", "16f", 0.2663, 0, 0]], "relaxed_in": "r²SCAN+U (U = 1 eV on Pu)", "starting_structure": "a guess, made by putting other elements into another crystal's structure, and relaxing or resizing it with learned potentials"}, "ground_state": {"method": "r²SCAN+U", "program": "dft", "energy_above_hull_meV_per_atom": 5, "magnetic_order": "ferromagnetic"}, "notes_on_the_results": {"notes": ["Because of the f moments of Pu, none of the figures below is given as a value.", "They are fitted to E = −Σ J e·e over pairs of unit vectors, so a positive J favours parallel spins. There are 16 couplings, out to 7.6 Å, which take in those of longer bonds. Of the couplings, 4 are too small to tell from none, and taken as none. The fit misses the energies by 0.02 meV per spin, where those energies span 17 meV per spin. The spins are Gd 7.0 and Pu 3.0 μB, by the orders' net moments. Spin–orbit coupling is left out, and the functional describes the f moments of Pu badly, so what follows may be far from the truth.", "The chief couplings in meV, each with the first atom's number of such neighbours: Gd–Gd −0.42 (4 at 3.78 Å), −0.03 (4 at 5.38 Å); Gd–Pu +1.60 (4 at 3.78 Å), +1.55 (4 at 3.80 Å), +0.13 (2 at 5.32 Å), +0.03 (8 at 6.57 Å), +0.02 (4 at 7.56 Å), +0.01 (4 at 7.56 Å); Pu–Pu +5.16 (4 at 3.78 Å), −0.65 (4 at 5.38 Å), +0.21 (8 at 6.54 Å), +0.07 (8 at 6.57 Å).", "All of one atom's couplings add up to: Gd +11.4, Pu +33.6 meV.", "In the model this order is stable against every small turn, so no spiral, canting or other order lies lower.", "In a classical Monte Carlo (UppASD) it orders at 75 K, against 103 K in mean field. The Curie–Weiss temperature is +43 K for these classical spins.", "Magnons, by UppASD's linear spin-wave theory without anisotropy: their band is 37 meV wide, and the stiffness D of ħω = Dq² is 23 meV Å², the geometric mean of three principal values that run from 20 to 30. That is an exchange stiffness A of 1.2 pJ/m.", "With the same couplings, quantum spins that all had one S would have mean-field and Curie–Weiss temperatures (S + 1)/S times as large as these classical ones. But the model's moments differ in size, and if the real spins do too, no such factor holds.", "The remaining notes are on the crystal's structure and ground state.", "The ground state's moments on plutonium are the spins alone, without the orbital moments that spin–orbit coupling brings. The real moments on plutonium, and their order, may be quite different, or they may vanish.", "The gap depends on the magnetic order: on the k-points of the final runs in r²SCAN+U, an order with opposed spins at +7.0 meV per Gd or Pu atom has a gap about 0.4 eV wider than the given order's."]}, "run_times": {"this_property": ["r²SCAN+U single point, 6 runs (spin-polarised): from 62 s (12 atoms, 147 k-points) to 3.2 min (24 atoms, 64 k-points) on 4 vCPUs (Intel Xeon), summing to 10 min.", "r²SCAN+U single point, 18 runs (24 atoms, spin-polarised): from 26 s to 2.7 min (both of those: 64 k-points) on 16 vCPUs, summing to 25 min.", "UppASD, classical Heisenberg Monte Carlo temperature scan with the model's ground state and spin waves (4 spins and 84 couplings per cell, supercells of some thousands of spins): 18 s on 16 vCPUs (Intel Xeon).", "Together these used 7.3 vCPU-hours."]}}